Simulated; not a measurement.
{"formula": "Ba5P2OSe", "space_group": "Cmc2_1", "property": "band gap", "method": {"name": "HSE06, without phonons or spin–orbit coupling, but for the values that name the coupling", "program": "dft", "known_error": "In our tests on 150 semiconductors to which it gave 1 to 4 eV, HSE06 missed the measured gap by 0.3 eV on average, and was up to about 1 eV too narrow in ionic ones."}, "notes": ["Coordinates of k are in the reciprocal axes of the conventional cell."], "caution": "The crystal's structure or ground state is in some doubt; see the notes after the results.", "structure": {"cell": {"a": 4.667, "b": 18.431, "c": 13.383}, "sites": [["Ba", "4a", 0, 0.029, 0], ["Ba", "4a", 0, 0.1541, 0.2611], ["Ba", "4a", 0, 0.1522, 0.6201], ["Ba", "4a", 0, 0.2224, 0.9509], ["Ba", "4a", 0, 0.5003, 0.2384], ["P", "4a", 0, 0.3453, 0.5958], ["P", "4a", 0, 0.3982, 0.9458], ["O", "4a", 0, 0.0147, 0.6715], ["Se", "4a", 0, 0.328, 0.2917]], "relaxed_in": "r²SCAN+rVV10", "starting_structure": "a calculated one from the Alexandria database"}, "values": {"band_gap_eV": 1.25, "gap_type": "direct", "valence_top_at": "zone-boundary point k = (0, 1, 0)", "conduction_bottom_at": "zone-boundary point k = (0, 1, 0)", "least_direct_gap_eV": 1.25, "band_gap_with_spin_orbit_eV": 1.23}, "ground_state": {"method": "r²SCAN+rVV10", "program": "dft", "energy_above_hull_meV_per_atom": 43, "band_gap_eV": 0.88, "magnetic_order": "none"}, "notes_on_the_results": {"notes": ["The gap with spin–orbit coupling is HSE06's, less the 0.02 eV that the coupling takes from the gap in r²SCAN on this structure.", "The remaining notes are on the crystal's structure and ground state.", "The crystal's relaxation moved far from the starting structure."]}, "run_times": {"this_property": ["HSE06 single point with band energies (18 atoms, 24 k-points, bands at 3 k-points): 49 s on 32 vCPUs (AMD EPYC).", "r²SCAN single point, 2 runs (18 atoms): 42 s (20 k-points) and 1.7 min (80 k-points) on 4 vCPUs (AMD EPYC).", "r²SCAN single point with band energies, 2 runs (18 atoms, 80 k-points): 22 s (bands at 18 k-points) and 34 s (bands at 66 k-points) on 16 vCPUs (AMD EPYC).", "r²SCAN+SOC single point with band energies (18 atoms, 24 k-points, with a search for the band edges over many further k-points): 1.8 min on 16 vCPUs (AMD EPYC).", "Together these used 79 vCPU-minutes.", "Of these, the runs added for a study of the band edges with spin–orbit coupling (methods run: r²SCAN, r²SCAN+SOC) used 53 vCPU-minutes.", "A calculation may also rest on runs that weren't added for it."]}}